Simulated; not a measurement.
{"formula": "CaZn5", "space_group": "Cmcm", "property": "relaxed structure and formation energy", "method": {"name": "r²SCAN", "program": "dft", "known_error": "On alloys and other crystals with few anions or none in our tests, it missed measured formation enthalpies by 0.05 eV per atom and volumes by 1.5% on average. Its competing phases and elements may have used any of our builds. Put on one zero, their energies agreed within 0.13 meV per atom in nine of ten, but about one magnetic run in fifty ended in another state."}, "notes": ["A learned potential took the relaxation's first steps, and DFT finished it. No distortion of lower symmetry was looked for, except any that an order of spins or orbitals brings, so the crystal may be unstable against one.", "The hull is built from a list of measured and predicted phases of these elements, in the same method. Most of those were relaxed by a learned potential and then loosely by DFT, which in a few left the potential's cell as it was.", "The states at the Fermi level are averaged over about 0.1 eV.", "A label such as Zn1 counts that element's sites, in the structure's order.", "The formation energy is relative to fcc Ca and hcp Zn."], "values": {"formation_energy_eV_per_atom": -0.245, "energy_above_hull_meV_per_atom": 18, "cohesive_energy_eV_per_atom": 1.82, "band_gap_eV": 0.0, "states_at_fermi_level_per_eV_per_atom": 0.35, "unenhanced_sommerfeld_coefficient_mJ_per_K2_per_mol_of_atoms": 0.82, "density_g_per_cm3": 5.73, "volume_Å3_per_atom": 17.74, "magnetic_order": "none", "dimensions_of_bonding": 3, "is_polar": false, "nearest_neighbours_Å": {"Zn–Zn": 2.5, "Ca–Zn": 3.16}, "neighbours": {"Ca": "17 Zn at 3.16 to 3.69 Å and 2 Ca at 3.96 Å [2 more Zn at 3.90 Å]", "Zn1": "8 Zn (2 at 2.50, 4 at 2.60 and 2 at 2.78 Å) and 3 Ca (1 at 3.23 and 2 at 3.31 Å)", "Zn2": "8 Zn at 2.50 to 2.62 Å and 2 Ca at 3.42 Å", "Zn3": "7 Zn (3 at 2.50, 2 at 2.62 and 2 at 2.89 Å) and 3 Ca (2 at 3.16 and 1 at 3.24 Å)"}, "lowest_mixture_of_other_formulas": [{"formula": "Ca2Zn7", "space_group": "R-3m", "share_of_atoms": 0.628, "formation_energy_eV_per_atom": -0.275, "structure_is_from": "Alexandria"}, {"formula": "Ca4Zn51", "space_group": "R-3", "share_of_atoms": 0.372, "formation_energy_eV_per_atom": -0.196, "structure_is_from": "the Materials Project"}], "energy_above_that_mixture_meV_per_atom": 1}, "measured": ["Measured on CaZn5 (ξ, P6/mmm): formation enthalpy -138.1 kJ/mol, or -0.2386 eV/atom.", "Measured on CaZn5 (ξ, P6/mmm): formation enthalpy -138.1 kJ/mol.", "Measured on CaZn5 (ξ, P6/mmm): formation enthalpy -0.2386 eV/atom."], "structure": {"cell": {"a": 9.964, "b": 8.39, "c": 5.093}, "sites": [["Ca", "4c", 0, 0.181, 0.25], ["Zn", "4c", 0, 0.5663, 0.25], ["Zn", "8e", 0.2795, 0, 0], ["Zn", "8g", 0.1836, 0.7699, 0.25]], "relaxed_in": "r²SCAN", "before_relaxation": {"source": "a calculated one from the Alexandria database", "space_group": "Cmcm", "cell": {"a": 10.12, "b": 8.59, "c": 5.11}, "sites": [["Ca", "4c", 0, 0.1849, 0.25], ["Zn", "4c", 0, 0.5655, 0.25], ["Zn", "8e", 0.2757, 0, 0], ["Zn", "8g", 0.1801, 0.7699, 0.25]]}}, "notes_on_the_results": {"notes": ["The crystal lies 18 meV per atom above another structure of this formula, one from the Materials Project in space group P6/mmm. That structure has a formation energy of −0.263 eV per atom and 17.0 Å³ per atom, and is listed with 6 atoms in its primitive cell. On its own mesh of k-points, that structure's gap is zero in r²SCAN. The Materials Project or the COD lists a sample in that space group.", "The relaxed crystal is itself among the listed phases, one built by analogy with a form of BaZn₅.", "No lower state came from starting with parallel spins."]}, "run_times": {"relaxation_and_ground_state": ["The learned potential PET-MAD, first guess at the structure, which DFT may not use (12 atoms): 11 s on 4 vCPUs (AMD EPYC).", "r²SCAN single point, 4 runs (12 atoms): from 12 s (48 k-points, spin-polarised) to 43 s (180 k-points, spin-polarised, light settings) on 4 vCPUs (Intel Xeon), summing to 97 s.", "r²SCAN single point (12 atoms, 448 k-points): 14 s on 16 vCPUs (Intel Xeon).", "r²SCAN relaxation, 2 runs (12 atoms): 12 s (192 k-points, 5 steps) and 27 s (448 k-points, 4 steps) on 16 vCPUs (Intel Xeon).", "r²SCAN single point with band energies (12 atoms, 200 k-points, bands at 185 k-points): 16 s on 16 vCPUs (Intel Xeon).", "Together these used 26 vCPU-minutes."]}}